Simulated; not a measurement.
{"formula": "CuNBr", "space_group": "P2_1/c", "property": "band gap", "method": {"name": "HSE06, without phonons or spin–orbit coupling, but for the values that name the coupling", "program": "dft", "known_error": "In our tests on 80 compounds of Cu or Ag, HSE06 missed the measured gap by 0.35 eV on average, and was usually too narrow."}, "notes": ["The remaining notes are on the crystal's structure and ground state.", "r²SCAN binds monovalent Cu in halides too weakly against divalent Cu and the metal, by 0.3 to 0.5 eV for each Cu atom in our tests against measurement. So it makes the real CuCl, CuBr and CuI unstable, and halides with less Cu too stable."], "structure": {"cell": {"a": 9.685, "b": 3.969, "c": 6.647, "beta": 89.71}, "sites": [["Cu", "4e", 0.0461, 0.1911, 0.1405], ["N", "4e", 0.4902, 0.6039, 0.0523], ["Br", "4e", 0.19, -0.0194, 0.8535]], "relaxed_in": "r²SCAN+rVV10", "starting_structure": "a calculated one from the Open Quantum Materials Database"}, "values": {"band_gap_eV": 3.52, "gap_type": "direct", "valence_top_at": "Γ", "conduction_bottom_at": "Γ", "least_direct_gap_eV": 3.52, "band_gap_with_spin_orbit_eV": 3.51}, "ground_state": {"method": "r²SCAN+rVV10", "program": "dft", "energy_above_hull_meV_per_atom": 43, "band_gap_eV": 2.36, "magnetic_order": "none"}, "notes_on_the_results": {"notes": ["The gap with spin–orbit coupling is HSE06's, less the 0.01 eV that the coupling takes from the gap in r²SCAN on this structure."]}, "run_times": {"this_property": ["HSE06 single point with band energies (12 atoms, 36 k-points, bands at 6 k-points): 24 s on 16 vCPUs (Intel Xeon).", "r²SCAN single point, 2 runs (12 atoms): 13 s (36 k-points) and 21 s (144 k-points) on 4 vCPUs (Intel Xeon).", "r²SCAN single point with band energies (12 atoms, 36 k-points, bands at 100 k-points): 14 s on 16 vCPUs (Intel Xeon).", "r²SCAN single point with band energies (12 atoms, 36 k-points, bands at 5 k-points): 15 s on 4 vCPUs (Intel Xeon).", "r²SCAN+SOC single point with band energies (12 atoms, 36 k-points, with a search for the band edges over many further k-points): 17 s on 16 vCPUs (Intel Xeon).", "Together these used 18 vCPU-minutes.", "Of these, the runs added for a study of the band edges with spin–orbit coupling (methods run: r²SCAN, r²SCAN+SOC) used 12 vCPU-minutes.", "A calculation may also rest on runs that weren't added for it."]}}